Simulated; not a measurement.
{"formula": "ZnIn2S4", "space_group": "P-3m1", "property": "band gap", "method": {"name": "HSE06, without phonons or spin–orbit coupling, but for the values that name the coupling", "program": "dft", "known_error": "In our tests on 150 semiconductors to which it gave 1 to 4 eV, HSE06 missed the measured gap by 0.3 eV on average, and was up to about 1 eV too narrow in ionic ones."}, "notes": ["HSE06's band edges were sought on its k-mesh, at points where the ground state's bands lie at or near their edges, and where its own levels pointed to a narrower gap. So a place that symmetry doesn't fix is usually taken from those bands, and is only rough.", "Coordinates of k are in the reciprocal axes of the conventional cell.", "The remaining notes are on the crystal's structure and ground state.", "A real form can lie above another if it is made at high pressure or temperature. DFT can also misrank two forms, as r²SCAN puts rutile above anatase, and hcp Co above bcc."], "caution": "The crystal's structure or ground state is in some doubt; see the notes after the results.", "values": {"band_gap_eV": 1.0, "gap_type": "indirect", "valence_top_at": "near k = (0.09, 0.09, 0)", "conduction_bottom_at": "Γ", "least_direct_gap_eV": 1.05, "least_direct_gap_at": "Γ", "band_gap_with_spin_orbit_eV": 1.01}, "measured": ["Measured on ZnIn2S4 (phase not stated): band gap 2.6 eV (single crystal, photoelectric measurements).", "Measured on ZnIn2S4 (hexagonal, P63mc): band gap 2.4 eV (powder, UV-vis diffuse reflectance).", "Measured on ZnIn2S4 (phase not stated): band gap 2.59 eV.", "Measured on ZnIn2S4 (hexagonal, P63mc): band gap 2.5 eV (powder, 300 K, UV-Vis diffuse reflectance).", "Measured on ZnIn2S4 (layered): band gap 2.87 eV (300 K, E perpendicular to c, absorption)."], "structure": {"cell": {"a": 3.883, "c": 24.776}, "sites": [["Zn", "2d", "1/3", "2/3", 0.0421], ["In", "2c", 0, 0, 0.2316], ["In", "2d", "1/3", "2/3", 0.6068], ["S", "2d", "1/3", "2/3", 0.1835], ["S", "2d", "1/3", "2/3", 0.4388], ["S", "2d", "1/3", "2/3", 0.703], ["S", "2d", "1/3", "2/3", 0.9384]], "relaxed_in": "r²SCAN+rVV10", "starting_structure": "a measured one from the Crystallography Open Database"}, "ground_state": {"method": "r²SCAN+rVV10", "program": "dft", "energy_above_hull_meV_per_atom": 83, "band_gap_eV": 0.51, "magnetic_order": "none"}, "notes_on_the_results": {"notes": ["At their nearest, the two edges' k-points lie 0.29 Å⁻¹ apart.", "The gap with spin–orbit coupling is HSE06's, plus the 0.01 eV that the coupling adds to the gap in r²SCAN on this structure.", "The remaining notes are on the crystal's structure and ground state.", "The crystal's relaxation moved far from the starting structure.", "The crystal lies 83 meV per atom above another structure of this formula, one from the Materials Project in space group Fd-3m."]}, "run_times": {"this_property": ["HSE06 single point with band energies (14 atoms, 98 k-points, bands at 1 k-point): 59 s on 16 vCPUs (AMD EPYC).", "r²SCAN single point, 2 runs (14 atoms): 8 s (36 k-points) and 13 s (144 k-points) on 4 vCPUs (AMD EPYC).", "r²SCAN single point with band energies (14 atoms, 144 k-points, bands at 72 k-points): 10 s on 16 vCPUs (AMD EPYC).", "r²SCAN single point with band energies (14 atoms, 144 k-points, bands at 18 k-points): 16 s on 4 vCPUs (AMD EPYC).", "r²SCAN+SOC single point with band energies (14 atoms, 98 k-points, with a search for the band edges over many further k-points): 14 s on 16 vCPUs (AMD EPYC).", "Together these used 25 vCPU-minutes.", "Of these, the runs added for a study of the band edges with spin–orbit coupling (methods run: r²SCAN, r²SCAN+SOC) used 8.9 vCPU-minutes.", "A calculation may also rest on runs that weren't added for it."]}}